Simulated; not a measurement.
{"formula": "CsAg2F6", "space_group": "R-3", "property": "relaxed structure and formation energy", "method": {"name": "r²SCAN", "program": "dft", "known_error": "On oxides and halides in our tests, it missed measured formation enthalpies by 0.07 eV per atom and volumes by 1% on average. Its competing phases and elements may have used any of our builds. Put on one zero, their energies agreed within 0.13 meV per atom in nine of ten, but about one magnetic run in fifty ended in another state."}, "notes": ["A learned potential took the relaxation's first steps, and DFT finished it. No distortion of lower symmetry was looked for, except any that an order of spins or orbitals brings, so the crystal may be unstable against one.", "The hull is built from a list of measured and predicted phases of these elements, in the same method. Most of those were relaxed by a learned potential and then loosely by DFT, which in a few left the potential's cell as it was.", "In our tests the cohesive energies of 22 transition metals missed by 0.4 eV per atom on average, and a compound carries its elements' errors in proportion.", "A label such as Ag1 counts that element's sites, in the structure's order.", "The formation energy is relative to bcc Cs, fcc Ag and F₂ molecules.", "Our list of phases has no other structure of this formula, so none was compared.", "In our tests on oxides and fluorides of Cu or Ag that is beyond divalent, the gap in r²SCAN was typically 45 to 65% narrower than HSE06's, which may itself be too wide."], "caution": "Some of these results are doubtful; see the notes after them.", "values": {"formation_energy_eV_per_atom": -1.722, "energy_above_hull_meV_per_atom": 9, "cohesive_energy_eV_per_atom": 3.02, "band_gap_eV": 0.69, "gap_is_direct": true, "least_direct_gap_eV": 0.69, "density_g_per_cm3": 4.75, "volume_Å3_per_atom": 17.97, "magnetic_order": "none", "dimensions_of_bonding": 3, "is_polar": false, "nearest_neighbours_Å": {"Ag–F": 1.94, "Cs–F": 3.12}, "neighbours": {"Cs": "9 F (3 at 3.12, 3 at 3.14 and 3 at 3.30 Å) [3 more F at 3.69 Å]", "Ag1": "6 F at 2.23 Å [AgF₆ octahedron, angles 84 to 96°]", "Ag2": "6 F (2 at 1.94, 2 at 1.96 and 2 at 2.73 Å) [AgF₄ square]", "F1": "2 Ag at 1.96 and 2.23 Å (129° apart) and 1 Cs at 3.30 Å", "F2": "2 Ag at 1.94 and 2.73 Å (113° apart) and 2 Cs at 3.12 and 3.14 Å"}, "shortest_distances_of_other_pairs_Å": {"Ag–Ag": 3.79}, "lowest_mixture_of_other_formulas": [{"formula": "CsAgF4", "space_group": "P2_1/c", "share_of_atoms": 0.667, "formation_energy_eV_per_atom": -1.933, "structure_is_by_analogy": true}, {"formula": "AgF2", "space_group": "Pbca", "share_of_atoms": 0.333, "formation_energy_eV_per_atom": -1.328, "structure_is_from": "the Materials Project"}], "energy_above_that_mixture_meV_per_atom": 9}, "structure": {"cell": {"a": 7.828, "c": 18.286}, "sites": [["Cs", "6c", 0, 0, 0.3644], ["Ag", "3a", 0, 0, 0], ["Ag", "9d", 0.5, 0, 0.5], ["F", "18f", 0.0085, 0.224, 0.9224], ["F", "18f", 0.0706, 0.8083, 0.225]], "relaxed_in": "r²SCAN", "before_relaxation": {"source": "a guess, made by putting other elements into another crystal's structure, and relaxing or resizing it with learned potentials", "space_group": "R-3", "cell": {"a": 7.919, "c": 18.091}, "sites": [["Cs", "6c", 0, 0, 0.365], ["Ag", "3a", 0, 0, 0], ["Ag", "9d", 0.5, 0, 0.5], ["F", "18f", 0.0118, 0.2274, 0.9242], ["F", "18f", 0.0704, 0.8089, 0.2243]]}}, "notes_on_the_results": {"notes": ["With a gap as narrow as this crystal's, r²SCAN can put the wrong valley lowest, as it does in Ge.", "Through its 6 F, each Ag shares corners with 6 Ag (Ag–F–Ag 113 to 129°). That count leaves out Cs.", "The relaxed crystal is itself among the listed phases, one built by analogy with a form of Cs₂AgAl₃F₁₂.", "No lower state came from starting with parallel or opposed spins.", "The band gap is direct, at the zone-boundary point k = (0, 0.5, 1). The valence bands are as high at the zone-boundary point k = (0, 0, 1.5), to within 0.01 eV. The conduction bands are as low at a point near k = (0.51, −0.31, 1.08), to within 0.01 eV. Here k is in the reciprocal axes of the conventional cell."]}, "run_times": {"relaxation_and_ground_state": ["The learned potential PET-MAD, first guess at the structure, which DFT may not use (18 atoms): 10 s on 4 vCPUs (AMD EPYC).", "r²SCAN single point, 4 runs (18 atoms): from 11 s (4×4×4 k-mesh, light settings) to 20 s (3×3×3 k-mesh, spin-polarised) on 4 vCPUs (Intel Xeon), summing to 67 s.", "r²SCAN single point (18 atoms, 4×4×4 k-mesh, spin-polarised, light settings): 10 s on 16 vCPUs (Intel Xeon).", "r²SCAN relaxation (18 atoms, 4×4×4 k-mesh, 7 steps): 9 s on 16 vCPUs (Intel Xeon).", "r²SCAN single point with band energies, 2 runs (18 atoms, 4×4×4 k-mesh): 8 s (bands at 82 k-points) and 11 s (bands at 71 k-points) on 16 vCPUs (Intel Xeon).", "r²SCAN single point with band energies (18 atoms, 4×4×4 k-mesh, bands at 15 k-points): 23 s on 4 vCPUs (Intel Xeon).", "Together these used 17 vCPU-minutes."]}}